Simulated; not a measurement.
{"formula": "La2AlRhO6", "space_group": "Fm-3m", "property": "band gap", "method": {"name": "HSE06, without phonons or spin–orbit coupling, but for the values that name the coupling", "program": "dft", "known_error": "In our tests on 13 compounds of Ru, Rh or Os without moments, to which it gave under 2.3 eV, HSE06's gap was always wider than the measured one, by 0.35 eV on average."}, "notes": ["If this gap lies between the filled and the empty d levels of Rh, excitations within that shell can absorb light far below it."], "structure": {"cell": {"a": 7.728}, "sites": [["La", "8c", 0.25, 0.25, 0.25], ["Al", "4a", 0, 0, 0], ["Rh", "4b", 0.5, 0.5, 0.5], ["O", "24e", 0.2415, 0, 0]], "relaxed_in": "r²SCAN", "starting_structure": "a calculated one from the Alexandria database"}, "values": {"band_gap_eV": 3.25, "gap_type": "indirect", "valence_top_at": "X", "conduction_bottom_at": "Γ", "least_direct_gap_eV": 3.35, "least_direct_gap_at": "X", "band_gap_with_spin_orbit_eV": 3.2}, "ground_state": {"method": "r²SCAN", "program": "dft", "energy_above_hull_meV_per_atom": 66, "band_gap_eV": 1.83, "magnetic_order": "none"}, "notes_on_the_results": {"notes": ["The gap with spin–orbit coupling is HSE06's, less the 0.05 eV that the coupling takes from the gap in r²SCAN on this structure."]}, "run_times": {"this_property": ["HSE06 single point with band energies (10 atoms, 5×5×5 k-mesh, bands at 2 k-points): 11 s on 16 vCPUs (AMD EPYC).", "r²SCAN+SOC single point with band energies (10 atoms, 5×5×5 k-mesh, with a search for the band edges over many further k-points): 6 s on 16 vCPUs (AMD EPYC).", "Together these used 4.5 vCPU-minutes.", "Of these, the runs added for a study of the band edges with spin–orbit coupling (methods run: r²SCAN+SOC) used 96 vCPU-seconds.", "A calculation may also rest on runs that weren't added for it."]}}